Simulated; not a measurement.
{"material": "amorphous Mg₀.₅Si₀.₅O₁.₂₉N₀.₁₄ on 4H-SiC", "family": "amorphous insulators on GaN and silicon carbide", "design": {"channel": "4H-SiC", "host": "Si", "guest": "Mg", "share": 0.5, "nitrogen": 0.1}, "what": "one periodic stack of amorphous Mg₀.₅Si₀.₅O₁.₂₉N₀.₁₄ and 4H-SiC(0001), with two interfaces", "formula": "Mg24C120H24N8O72Si144", "method": "Quenched from the melt with the learned potential PET-MAD, and partly relaxed in r²SCAN with the channel's inner planes held. The barriers use this stack's line-up, HSE06 edges for the channel, and dielectric-dependent PBE0 edges for the vibrating glass. The channel is two mirrored halves, whose backs are capped with hydrogen and face each other across a gap.", "check_against_measurements": {"summary": "Barriers for holes were compared with 18 photoemission values from three groups, mostly of simple oxides on GaN. A change of insulator within one group's values was 0.63 eV off, against 1.03 eV for predicting no change, but among the metal oxides alone it was hardly better than predicting no change. Barriers for electrons failed the same check (1.6 eV off, no better than no change), and oxynitrides, the interface's own dipole and the other properties are unchecked.", "properties": {"barrier for holes": {"bar": "missed, with an error in a change of 0.63 eV, where 0.5 was allowed and predicting no change gives 1.03", "least_change_taken_as_resolved": "0.65 eV"}}, "failed": {"barrier for electrons": "an error in a change of 1.63 eV, against a bar of 0.50 and 1.60 for predicting no change"}}, "known_limit": "Against 12 measured cases on GaN and SiC, ten of this method's conduction edges were within about 0.8 eV, as often high as low. MgO's was about 3 eV too low, and that of an oxide of Al and Ti 1.5 eV too high. So a change in the barrier for electrons between insulators was no better than predicting none.", "caveats": ["By our own rule, a cell is partly crystallised if its cations' strongest Bragg peak is over half a perfect crystal's. Glassy ones have 0.15 to 0.4 of it, and some lie between.", "The hybrid's gaps of these glasses can miss those of real films by about 2 eV either way. Silica's is 9.9 eV against a measured 8.9 (Afanas'ev and Stesmans, 2000), and MgO's barriers on GaN are 2.3 eV for holes and 0.1 for electrons, against a measured 1.2 and 2.8 (Supardan and colleagues, 2019)."], "why_null": "On GaN, this method put the conduction edge about 3 eV too low for MgO, and 1.5 eV too high for an oxide of Al and Ti, so it gives no barrier for electrons for insulators like those.", "against_photoemission": "This very pair wasn't compared. In the check's SiO₂ on 4H-SiC, the insulator's conduction edge over the channel's valence edge is 0.13 eV above one group's measured value, and the barrier for holes is 0.88 eV above one group's measured value. Nitrogen moves the valence edge, and this design may miss by another amount.", "quench_ps": 13.8, "partly_crystallised": false, "strongest_bragg_peak_of_the_cations": 0.231, "barriers_ev": {"electrons": null, "holes": 0.775}, "r2scan_gap_at_one_k_point_ev": 0.582, "largest_force_left_ev_angstrom": 0.08, "structure_from_learned_potential": {"lattice_angstrom": [[9.228, 5.328, 0.0], [-9.228, 5.328, 0.0], [0.0, 0.0, 45.87]], "sites_fractional": [["Si", 0.0013, 0.4979, 0.5988], ["Si", 0.1715, 0.8411, 0.5962], ["Si", 0.0021, 0.0026, 0.597], ["Si", 0.1624, 0.3345, 0.597], ["Si", 0.3393, 0.673, 0.5979], ["Si", 0.3327, 0.1705, 0.5949], ["Si", 0.4987, 0.506, 0.5971], ["Si", 0.6676, 0.8363, 0.596], ["Si", 0.5035, 0.0054, 0.5975], ["Si", 0.6686, 0.3395, 0.5977], ["Si", 0.8347, 0.6704, 0.598], ["Si", 0.8323, 0.1703, 0.5983], ["C", 0.1692, 0.6702, 0.5862], ["C", 0.3365, 0.0048, 0.5827], ["C", 0.1655, 0.1704, 0.5829], ["C", 0.3312, 0.5027, 0.5843], ["C", 0.5012, 0.8369, 0.5831], ["C", 0.5003, 0.339, 0.5845], ["C", 0.6675, 0.6681, 0.5836], ["C", 0.8349, 0.0023, 0.5845], ["C", 0.6668, 0.1716, 0.5839], ["C", 0.8374, 0.5045, 0.5848], ["C", 0.0016, 0.8355, 0.5838], ["C", 0.9997, 0.335, 0.5829], ["Si", 0.1671, 0.667, 0.543], ["Si", 0.3341, 0.0007, 0.5419], ["Si", 0.1658, 0.1673, 0.542], ["Si", 0.3327, 0.5006, 0.5425], ["Si", 0.5, 0.8339, 0.5422], ["Si", 0.5003, 0.3345, 0.5425], ["Si", 0.6668, 0.6666, 0.5423], ["Si", 0.8337, 0.0006, 0.5427], ["Si", 0.6668, 0.1677, 0.5428], ["Si", 0.8343, 0.5005, 0.5429], ["Si", 1.0, 0.8335, 0.5424], ["Si", 0.9996, 0.3334, 0.5424], ["C", 0.1667, 0.5, 0.5289], ["C", 0.3333, 0.8333, 0.5289], ["C", 0.1667, 1.0, 0.5289], ["C", 0.3333, 0.3333, 0.5289], ["C", 0.5, 0.6667, 0.5289], ["C", 0.5, 0.1667, 0.5289], ["C", 0.6667, 0.5, 0.5289], ["C", 0.8333, 0.8333, 0.5289], ["C", 0.6667, 1.0, 0.5289], ["C", 0.8333, 0.3333, 0.5289], ["C", 0.0, 0.6667, 0.5289], ["C", 0.0, 0.1667, 0.5289], ["Si", 0.1667, 0.5, 0.4876], ["Si", 0.3333, 0.8333, 0.4876], ["Si", 0.1667, 1.0, 0.4876], ["Si", 0.3333, 0.3333, 0.4876], ["Si", 0.5, 0.6667, 0.4876], ["Si", 0.5, 0.1667, 0.4876], ["Si", 0.6667, 0.5, 0.4876], ["Si", 0.8333, 0.8333, 0.4876], ["Si", 0.6667, 1.0, 0.4876], ["Si", 0.8333, 0.3333, 0.4876], ["Si", 0.0, 0.6667, 0.4876], ["Si", 0.0, 0.1667, 0.4876], ["C", 0.1667, 0.6667, 0.4739], ["C", 0.3333, 0.0, 0.4739], ["C", 0.1667, 0.1667, 0.4739], ["C", 0.3333, 0.5, 0.4739], ["C", 0.5, 0.8333, 0.4739], ["C", 0.5, 0.3333, 0.4739], ["C", 0.6667, 0.6667, 0.4739], ["C", 0.8333, 0.0, 0.4739], ["C", 0.6667, 0.1667, 0.4739], ["C", 0.8333, 0.5, 0.4739], ["C", 0.0, 0.8333, 0.4739], ["C", 0.0, 0.3333, 0.4739], ["Si", 0.1667, 0.6667, 0.4327], ["Si", 0.3333, 0.0, 0.4327], ["Si", 0.1667, 0.1667, 0.4327], ["Si", 0.3333, 0.5, 0.4327], ["Si", 0.5, 0.8333, 0.4327], ["Si", 0.5, 0.3333, 0.4327], ["Si", 0.6667, 0.6667, 0.4327], ["Si", 0.8333, 0.0, 0.4327], ["Si", 0.6667, 0.1667, 0.4327], ["Si", 0.8333, 0.5, 0.4327], ["Si", 0.0, 0.8333, 0.4327], ["Si", 0.0, 0.3333, 0.4327], ["C", 1.0, 0.5, 0.4192], ["C", 0.1667, 0.8333, 0.4192], ["C", 0.0, 0.0, 0.4192], ["C", 0.1667, 0.3333, 0.4192], ["C", 0.3333, 0.6667, 0.4192], ["C", 0.3333, 0.1667, 0.4192], ["C", 0.5, 0.5, 0.4192], ["C", 0.6667, 0.8333, 0.4192], ["C", 0.5, 1.0, 0.4192], ["C", 0.6667, 0.3333, 0.4192], ["C", 0.8333, 0.6667, 0.4192], ["C", 0.8333, 0.1667, 0.4192], ["Si", 1.0, 0.5, 0.3779], ["Si", 0.1667, 0.8333, 0.3779], ["Si", 0.0, 0.0, 0.3779], ["Si", 0.1667, 0.3333, 0.3779], ["Si", 0.3333, 0.6667, 0.3779], ["Si", 0.3333, 0.1667, 0.3779], ["Si", 0.5, 0.5, 0.3779], ["Si", 0.6667, 0.8333, 0.3779], ["Si", 0.5, 1.0, 0.3779], ["Si", 0.6667, 0.3333, 0.3779], ["Si", 0.8333, 0.6667, 0.3779], ["Si", 0.8333, 0.1667, 0.3779], ["C", 0.1667, 0.6667, 0.3641], ["C", 0.3333, 0.0, 0.3641], ["C", 0.1667, 0.1667, 0.3641], ["C", 0.3333, 0.5, 0.3641], ["C", 0.5, 0.8333, 0.3641], ["C", 0.5, 0.3333, 0.3641], ["C", 0.6667, 0.6667, 0.3641], ["C", 0.8333, 0.0, 0.3641], ["C", 0.6667, 0.1667, 0.3641], ["C", 0.8333, 0.5, 0.3641], ["C", 0.0, 0.8333, 0.3641], ["C", 0.0, 0.3333, 0.3641], ["H", 0.1667, 0.6667, 0.3408], ["H", 0.3333, 0.0, 0.3408], ["H", 0.1667, 0.1667, 0.3408], ["H", 0.3333, 0.5, 0.3408], ["H", 0.5, 0.8333, 0.3408], ["H", 0.5, 0.3333, 0.3408], ["H", 0.6667, 0.6667, 0.3408], ["H", 0.8333, 0.0, 0.3408], ["H", 0.6667, 0.1667, 0.3408], ["H", 0.8333, 0.5, 0.3408], ["H", 0.0, 0.8333, 0.3408], ["H", 0.0, 0.3333, 0.3408], ["Si", 0.0027, 0.5026, 0.9984], ["Si", 0.1744, 0.8428, 0.9986], ["Si", 0.0007, 0.0051, 0.9998], ["Si", 0.1659, 0.3345, 0.9992], ["Si", 0.3356, 0.6709, 0.0068], ["Si", 0.3317, 0.17, 0.0001], ["Si", 0.5103, 0.5071, 0.0006], ["Si", 0.6735, 0.8391, 0.0], ["Si", 0.5031, 0.0104, 0.998], ["Si", 0.6649, 0.3384, 0.9991], ["Si", 0.8406, 0.6779, 0.0008], ["Si", 0.8337, 0.1733, 0.9994], ["C", 0.168, 0.6711, 0.0131], ["C", 0.3369, 0.0049, 0.0137], ["C", 0.1656, 0.1699, 0.0138], ["C", 0.3376, 0.5034, 0.0123], ["C", 0.504, 0.8396, 0.0117], ["C", 0.5006, 0.3374, 0.014], ["C", 0.6723, 0.6738, 0.0145], ["C", 0.8349, 0.0058, 0.0138], ["C", 0.6676, 0.1733, 0.0133], ["C", 0.8357, 0.5056, 0.0119], ["C", 0.007, 0.8409, 0.0137], ["C", 0.0025, 0.3387, 0.0135], ["Si", 0.1662, 0.6673, 0.0553], ["Si", 0.3339, 0.0011, 0.0546], ["Si", 0.1656, 0.1665, 0.0549], ["Si", 0.3338, 0.4996, 0.0553], ["Si", 0.5013, 0.8353, 0.0551], ["Si", 0.5004, 0.3336, 0.055], ["Si", 0.6682, 0.6679, 0.0554], ["Si", 0.8341, 0.0012, 0.0549], ["Si", 0.6665, 0.1683, 0.0545], ["Si", 0.8334, 0.5004, 0.0543], ["Si", 0.0016, 0.8352, 0.0549], ["Si", 0.9999, 0.3338, 0.0546], ["C", 0.1667, 0.5, 0.0685], ["C", 0.3333, 0.8333, 0.0685], ["C", 0.1667, 1.0, 0.0685], ["C", 0.3333, 0.3333, 0.0685], ["C", 0.5, 0.6667, 0.0685], ["C", 0.5, 0.1667, 0.0685], ["C", 0.6667, 0.5, 0.0685], ["C", 0.8333, 0.8333, 0.0685], ["C", 0.6667, 1.0, 0.0685], ["C", 0.8333, 0.3333, 0.0685], ["C", 0.0, 0.6667, 0.0685], ["C", 0.0, 0.1667, 0.0685], ["Si", 0.1667, 0.5, 0.1098], ["Si", 0.3333, 0.8333, 0.1098], ["Si", 0.1667, 1.0, 0.1098], ["Si", 0.3333, 0.3333, 0.1098], ["Si", 0.5, 0.6667, 0.1098], ["Si", 0.5, 0.1667, 0.1098], ["Si", 0.6667, 0.5, 0.1098], ["Si", 0.8333, 0.8333, 0.1098], ["Si", 0.6667, 1.0, 0.1098], ["Si", 0.8333, 0.3333, 0.1098], ["Si", 0.0, 0.6667, 0.1098], ["Si", 0.0, 0.1667, 0.1098], ["C", 0.1667, 0.6667, 0.1235], ["C", 0.3333, 0.0, 0.1235], ["C", 0.1667, 0.1667, 0.1235], ["C", 0.3333, 0.5, 0.1235], ["C", 0.5, 0.8333, 0.1235], ["C", 0.5, 0.3333, 0.1235], ["C", 0.6667, 0.6667, 0.1235], ["C", 0.8333, 0.0, 0.1235], ["C", 0.6667, 0.1667, 0.1235], ["C", 0.8333, 0.5, 0.1235], ["C", 0.0, 0.8333, 0.1235], ["C", 0.0, 0.3333, 0.1235], ["Si", 0.1667, 0.6667, 0.1647], ["Si", 0.3333, 0.0, 0.1647], ["Si", 0.1667, 0.1667, 0.1647], ["Si", 0.3333, 0.5, 0.1647], ["Si", 0.5, 0.8333, 0.1647], ["Si", 0.5, 0.3333, 0.1647], ["Si", 0.6667, 0.6667, 0.1647], ["Si", 0.8333, 0.0, 0.1647], ["Si", 0.6667, 0.1667, 0.1647], ["Si", 0.8333, 0.5, 0.1647], ["Si", 0.0, 0.8333, 0.1647], ["Si", 0.0, 0.3333, 0.1647], ["C", 1.0, 0.5, 0.1783], ["C", 0.1667, 0.8333, 0.1783], ["C", 0.0, 0.0, 0.1783], ["C", 0.1667, 0.3333, 0.1783], ["C", 0.3333, 0.6667, 0.1783], ["C", 0.3333, 0.1667, 0.1783], ["C", 0.5, 0.5, 0.1783], ["C", 0.6667, 0.8333, 0.1783], ["C", 0.5, 1.0, 0.1783], ["C", 0.6667, 0.3333, 0.1783], ["C", 0.8333, 0.6667, 0.1783], ["C", 0.8333, 0.1667, 0.1783], ["Si", 1.0, 0.5, 0.2196], ["Si", 0.1667, 0.8333, 0.2196], ["Si", 0.0, 0.0, 0.2196], ["Si", 0.1667, 0.3333, 0.2196], ["Si", 0.3333, 0.6667, 0.2196], ["Si", 0.3333, 0.1667, 0.2196], ["Si", 0.5, 0.5, 0.2196], ["Si", 0.6667, 0.8333, 0.2196], ["Si", 0.5, 1.0, 0.2196], ["Si", 0.6667, 0.3333, 0.2196], ["Si", 0.8333, 0.6667, 0.2196], ["Si", 0.8333, 0.1667, 0.2196], ["C", 0.1667, 0.6667, 0.2333], ["C", 0.3333, 0.0, 0.2333], ["C", 0.1667, 0.1667, 0.2333], ["C", 0.3333, 0.5, 0.2333], ["C", 0.5, 0.8333, 0.2333], ["C", 0.5, 0.3333, 0.2333], ["C", 0.6667, 0.6667, 0.2333], ["C", 0.8333, 0.0, 0.2333], ["C", 0.6667, 0.1667, 0.2333], ["C", 0.8333, 0.5, 0.2333], ["C", 0.0, 0.8333, 0.2333], ["C", 0.0, 0.3333, 0.2333], ["H", 0.1667, 0.6667, 0.2566], ["H", 0.3333, 0.0, 0.2566], ["H", 0.1667, 0.1667, 0.2566], ["H", 0.3333, 0.5, 0.2566], ["H", 0.5, 0.8333, 0.2566], ["H", 0.5, 0.3333, 0.2566], ["H", 0.6667, 0.6667, 0.2566], ["H", 0.8333, 0.0, 0.2566], ["H", 0.6667, 0.1667, 0.2566], ["H", 0.8333, 0.5, 0.2566], ["H", 0.0, 0.8333, 0.2566], ["H", 0.0, 0.3333, 0.2566], ["Si", 0.5186, 0.6841, 0.6488], ["O", 0.0186, 0.0556, 0.8006], ["Mg", 0.4269, 0.1546, 0.694], ["O", 0.5125, 0.1473, 0.912], ["N", 0.4928, 0.8005, 0.8352], ["O", 0.6681, 0.362, 0.6327], ["O", 0.8081, 0.6969, 0.7789], ["O", 0.539, 0.5663, 0.7566], ["O", 0.6522, 0.8196, 0.6316], ["Mg", 0.0283, 0.6762, 0.9407], ["O", 0.0291, 0.9991, 0.6328], ["O", 0.7326, 0.7968, 0.731], ["O", 0.0839, 0.3928, 0.739], ["Mg", 0.5285, 0.5052, 0.8598], ["O", 0.088, 0.1608, 0.7217], ["O", 0.7451, 0.6481, 0.8683], ["Mg", 0.0152, 0.7575, 0.7719], ["Si", 0.6911, 0.7242, 0.7631], ["Mg", 0.6428, 0.0063, 0.7647], ["O", 0.3194, 0.1658, 0.9654], ["O", 0.2809, 0.3553, 0.7605], ["Mg", 0.8523, 0.694, 0.8263], ["O", 0.3441, 0.8877, 0.7986], ["O", 0.5529, 0.2137, 0.8194], ["O", 0.917, 0.1285, 0.8699], ["O", 0.3673, 0.6869, 0.6355], ["Si", 0.0048, 0.4785, 0.8308], ["O", 0.5394, 0.5184, 0.9655], ["O", 0.4519, 0.3551, 0.9222], ["Mg", 0.0033, 0.3341, 0.9422], ["O", 0.854, 0.7076, 0.9646], ["O", 0.1055, 0.3031, 0.9052], ["O", 0.6348, 0.8159, 0.7819], ["O", 0.9823, 0.5424, 0.7145], ["Mg", 0.343, 0.8452, 0.657], ["O", 0.1484, 0.332, 0.634], ["O", 0.4696, 0.33, 0.6726], ["Si", 0.4157, 0.2313, 0.8116], ["O", 0.8477, 0.4187, 0.7581], ["O", 0.1638, 0.3316, 0.9642], ["Mg", 0.6675, 0.0878, 0.6645], ["O", 0.3641, 0.1714, 0.7781], ["Si", 0.6496, 0.8693, 0.8174], ["O", 0.9617, 0.348, 0.8071], ["Si", 0.4072, 0.4725, 0.7808], ["Si", 0.0961, 0.0021, 0.8222], ["O", 0.5068, 0.0218, 0.963], ["O", 0.5022, 0.0001, 0.6327], ["O", 0.4707, 0.9801, 0.6876], ["N", 0.0759, 0.8353, 0.8131], ["Si", 0.8367, 0.8434, 0.9495], ["Si", 0.4677, 0.1747, 0.7527], ["Mg", 0.904, 0.1692, 0.7159], ["Mg", 0.8439, 0.9219, 0.869], ["Mg", 0.2317, 0.2411, 0.9349], ["O", 0.817, 0.8204, 0.9145], ["Si", 0.9587, 0.279, 0.8861], ["O", 0.2425, 0.771, 0.702], ["O", 0.8384, 0.1202, 0.7544], ["O", 0.9788, 0.9881, 0.9633], ["Mg", 0.9206, 0.1581, 0.793], ["O", 0.0447, 0.8151, 0.7297], ["N", 0.55, 0.6949, 0.6841], ["Mg", 0.743, 0.3956, 0.7209], ["O", 0.8316, 0.6786, 0.6335], ["O", 0.7434, 0.9987, 0.6939], ["O", 0.0157, 0.7295, 0.6751], ["Mg", 0.1408, 0.1752, 0.875], ["O", 0.4764, 0.3115, 0.8678], ["N", 0.8385, 0.1813, 0.6345], ["O", 0.1825, 0.8415, 0.9632], ["O", 0.1924, 0.8733, 0.6328], ["Mg", 0.3036, 0.3484, 0.6625], ["Mg", 0.1565, 0.9089, 0.8813], ["Mg", 0.0451, 0.9743, 0.7084], ["O", 0.8536, 0.8352, 0.6824], ["O", 0.0109, 0.4781, 0.6343], ["Si", 0.8483, 0.6876, 0.6689], ["O", 0.3549, 0.5142, 0.8526], ["Si", 0.7073, 0.8343, 0.6974], ["O", 0.8783, 0.519, 0.8234], ["O", 0.7257, 0.5369, 0.9209], ["O", 0.0418, 0.9752, 0.8569], ["Si", 0.2188, 0.8138, 0.8242], ["O", 0.852, 0.2777, 0.9112], ["N", 0.7275, 0.5357, 0.6859], ["O", 0.6641, 0.2605, 0.6846], ["O", 0.0125, 0.5097, 0.963], ["O", 0.3045, 0.4089, 0.7037], ["N", 0.1826, 0.6333, 0.8286], ["Si", 0.8328, 0.6713, 0.8987], ["Si", 0.5939, 0.4391, 0.9423], ["Si", 0.3903, 0.9039, 0.7178], ["O", 0.1214, 0.6425, 0.7628], ["Si", 0.178, 0.0133, 0.6456], ["O", 0.6968, 0.0396, 0.8105], ["Mg", 0.6771, 0.1772, 0.9362], ["O", 0.4852, 0.5265, 0.6335], ["O", 0.6051, 0.1675, 0.7631], ["Mg", 0.4965, 0.0056, 0.83], ["Si", 0.1915, 0.3287, 0.7301], ["O", 0.4647, 0.4076, 0.8069], ["O", 0.3587, 0.581, 0.7955], ["O", 0.6935, 0.8366, 0.9643], ["O", 0.2629, 0.1448, 0.8291], ["Mg", 0.5178, 0.4949, 0.7094], ["Mg", 0.3419, 0.0263, 0.9407], ["Si", 0.4255, 0.2203, 0.8971], ["Si", 0.0125, 0.4909, 0.7473], ["O", 0.5223, 0.3108, 0.7297], ["Mg", 0.3243, 0.7298, 0.775], ["O", 0.6518, 0.3455, 0.9625], ["O", 0.7666, 0.8348, 0.8312], ["Si", 0.0693, 0.7133, 0.7071], ["O", 0.4564, 0.8503, 0.7424], ["O", 0.996, 0.4099, 0.8633], ["O", 0.3111, 0.1607, 0.6307], ["O", 0.831, 0.1839, 0.9646], ["N", 0.2466, 0.1029, 0.9037], ["O", 0.298, 0.9125, 0.8528], ["Mg", 0.7555, 0.3208, 0.7967], ["O", 0.208, 0.0392, 0.6796], ["Si", 0.3478, 0.6323, 0.8326], ["Si", 0.9869, 0.3214, 0.649], ["Si", 0.639, 0.3794, 0.6666], ["O", 0.9926, 0.31, 0.6829], ["O", 0.361, 0.0327, 0.7309], ["N", 0.0052, 0.7239, 0.9006]]}, "structure_after_r2scan": {"lattice_angstrom": [[9.228, 5.328, 0.0], [-9.228, 5.328, 0.0], [0.0, 0.0, 45.87]], "sites_fractional": [["Si", 0.9992, 0.4923, 0.5993], ["Si", 0.1686, 0.8356, 0.5961], ["Si", 0.9999, 0.9979, 0.5972], ["Si", 0.1609, 0.3298, 0.5971], ["Si", 0.3377, 0.6676, 0.5979], ["Si", 0.3303, 0.1651, 0.5953], ["Si", 0.4972, 0.5007, 0.597], ["Si", 0.6653, 0.8312, 0.5964], ["Si", 0.5009, 0.0001, 0.5978], ["Si", 0.6659, 0.334, 0.5978], ["Si", 0.8322, 0.6649, 0.5983], ["Si", 0.8299, 0.1653, 0.5985], ["C", 0.1673, 0.6654, 0.5863], ["C", 0.3342, 0.0002, 0.5827], ["C", 0.164, 0.1661, 0.583], ["C", 0.3298, 0.4982, 0.5841], ["C", 0.4997, 0.8327, 0.5831], ["C", 0.4981, 0.3338, 0.5844], ["C", 0.6663, 0.6642, 0.5836], ["C", 0.8327, 0.9977, 0.5846], ["C", 0.6646, 0.167, 0.5839], ["C", 0.8354, 0.4996, 0.585], ["C", 0.999, 0.8307, 0.5838], ["C", 0.9981, 0.3307, 0.583], ["Si", 0.1668, 0.6661, 0.5432], ["Si", 0.334, 0.0002, 0.5421], ["Si", 0.1655, 0.1667, 0.5422], ["Si", 0.3324, 0.4998, 0.5426], ["Si", 0.4998, 0.8333, 0.5424], ["Si", 0.4997, 0.3336, 0.5426], ["Si", 0.6667, 0.666, 0.5425], ["Si", 0.8334, 0.9997, 0.543], ["Si", 0.6663, 0.1668, 0.5429], ["Si", 0.8341, 0.4997, 0.5432], ["Si", 0.9995, 0.8326, 0.5426], ["Si", 0.9993, 0.3327, 0.5426], ["C", 0.1667, 0.5, 0.5289], ["C", 0.3333, 0.8333, 0.5289], ["C", 0.1667, 1.0, 0.5289], ["C", 0.3333, 0.3333, 0.5289], ["C", 0.5, 0.6667, 0.5289], ["C", 0.5, 0.1667, 0.5289], ["C", 0.6667, 0.5, 0.5289], ["C", 0.8333, 0.8333, 0.5289], ["C", 0.6667, 1.0, 0.5289], ["C", 0.8333, 0.3333, 0.5289], ["C", 0.0, 0.6667, 0.5289], ["C", 0.0, 0.1667, 0.5289], ["Si", 0.1667, 0.5, 0.4876], ["Si", 0.3333, 0.8333, 0.4876], ["Si", 0.1667, 1.0, 0.4876], ["Si", 0.3333, 0.3333, 0.4876], ["Si", 0.5, 0.6667, 0.4876], ["Si", 0.5, 0.1667, 0.4876], ["Si", 0.6667, 0.5, 0.4876], ["Si", 0.8333, 0.8333, 0.4876], ["Si", 0.6667, 1.0, 0.4876], ["Si", 0.8333, 0.3333, 0.4876], ["Si", 0.0, 0.6667, 0.4876], ["Si", 0.0, 0.1667, 0.4876], ["C", 0.1667, 0.6667, 0.4739], ["C", 0.3333, 0.0, 0.4739], ["C", 0.1667, 0.1667, 0.4739], ["C", 0.3333, 0.5, 0.4739], ["C", 0.5, 0.8333, 0.4739], ["C", 0.5, 0.3333, 0.4739], ["C", 0.6667, 0.6667, 0.4739], ["C", 0.8333, 0.0, 0.4739], ["C", 0.6667, 0.1667, 0.4739], ["C", 0.8333, 0.5, 0.4739], ["C", 0.0, 0.8333, 0.4739], ["C", 0.0, 0.3333, 0.4739], ["Si", 0.1667, 0.6667, 0.4327], ["Si", 0.3333, 0.0, 0.4327], ["Si", 0.1667, 0.1667, 0.4327], ["Si", 0.3333, 0.5, 0.4327], ["Si", 0.5, 0.8333, 0.4327], ["Si", 0.5, 0.3333, 0.4327], ["Si", 0.6667, 0.6667, 0.4327], ["Si", 0.8333, 0.0, 0.4327], ["Si", 0.6667, 0.1667, 0.4327], ["Si", 0.8333, 0.5, 0.4327], ["Si", 0.0, 0.8333, 0.4327], ["Si", 0.0, 0.3333, 0.4327], ["C", 1.0, 0.5, 0.4192], ["C", 0.1667, 0.8333, 0.4192], ["C", 0.0, 0.0, 0.4192], ["C", 0.1667, 0.3333, 0.4192], ["C", 0.3333, 0.6667, 0.4192], ["C", 0.3333, 0.1667, 0.4192], ["C", 0.5, 0.5, 0.4192], ["C", 0.6667, 0.8333, 0.4192], ["C", 0.5, 1.0, 0.4192], ["C", 0.6667, 0.3333, 0.4192], ["C", 0.8333, 0.6667, 0.4192], ["C", 0.8333, 0.1667, 0.4192], ["Si", 1.0, 0.5, 0.3779], ["Si", 0.1667, 0.8333, 0.3779], ["Si", 0.0, 0.0, 0.3779], ["Si", 0.1667, 0.3333, 0.3779], ["Si", 0.3333, 0.6667, 0.3779], ["Si", 0.3333, 0.1667, 0.3779], ["Si", 0.5, 0.5, 0.3779], ["Si", 0.6667, 0.8333, 0.3779], ["Si", 0.5, 1.0, 0.3779], ["Si", 0.6667, 0.3333, 0.3779], ["Si", 0.8333, 0.6667, 0.3779], ["Si", 0.8333, 0.1667, 0.3779], ["C", 0.1667, 0.6667, 0.3641], ["C", 0.3333, 0.0, 0.3641], ["C", 0.1667, 0.1667, 0.3641], ["C", 0.3333, 0.5, 0.3641], ["C", 0.5, 0.8333, 0.3641], ["C", 0.5, 0.3333, 0.3641], ["C", 0.6667, 0.6667, 0.3641], ["C", 0.8333, 0.0, 0.3641], ["C", 0.6667, 0.1667, 0.3641], ["C", 0.8333, 0.5, 0.3641], ["C", 0.0, 0.8333, 0.3641], ["C", 0.0, 0.3333, 0.3641], ["H", 0.1667, 0.6667, 0.3408], ["H", 0.3333, 0.0, 0.3408], ["H", 0.1667, 0.1667, 0.3408], ["H", 0.3333, 0.5, 0.3408], ["H", 0.5, 0.8333, 0.3408], ["H", 0.5, 0.3333, 0.3408], ["H", 0.6667, 0.6667, 0.3408], ["H", 0.8333, 0.0, 0.3408], ["H", 0.6667, 0.1667, 0.3408], ["H", 0.8333, 0.5, 0.3408], ["H", 0.0, 0.8333, 0.3408], ["H", 0.0, 0.3333, 0.3408], ["Si", 0.0006, 0.4969, 0.9986], ["Si", 0.1722, 0.838, 0.9989], ["Si", 0.9985, 0.0001, 0.9996], ["Si", 0.1636, 0.3296, 0.999], ["Si", 0.3338, 0.667, 0.0066], ["Si", 0.3293, 0.1652, 0.0], ["Si", 0.5073, 0.5017, 0.0004], ["Si", 0.6717, 0.8343, 0.9999], ["Si", 0.5007, 0.0052, 0.9982], ["Si", 0.6621, 0.333, 0.9994], ["Si", 0.838, 0.6723, 0.001], ["Si", 0.8314, 0.1683, 0.9997], ["C", 0.1663, 0.6668, 0.0133], ["C", 0.335, 0.001, 0.0139], ["C", 0.1637, 0.1656, 0.0138], ["C", 0.3356, 0.4996, 0.0123], ["C", 0.5027, 0.8354, 0.012], ["C", 0.4981, 0.3329, 0.0141], ["C", 0.6694, 0.6687, 0.0145], ["C", 0.8332, 0.0016, 0.0138], ["C", 0.6657, 0.169, 0.0135], ["C", 0.8337, 0.5009, 0.012], ["C", 0.0047, 0.8364, 0.0139], ["C", 0.0007, 0.3339, 0.0137], ["Si", 0.1659, 0.6666, 0.0552], ["Si", 0.3336, 0.0006, 0.0545], ["Si", 0.165, 0.1656, 0.0546], ["Si", 0.3334, 0.4991, 0.0551], ["Si", 0.5011, 0.8345, 0.055], ["Si", 0.4999, 0.3328, 0.0548], ["Si", 0.6677, 0.6671, 0.0551], ["Si", 0.8339, 0.0005, 0.0546], ["Si", 0.666, 0.1676, 0.0544], ["Si", 0.833, 0.4995, 0.0542], ["Si", 0.0015, 0.8348, 0.0547], ["Si", 0.9996, 0.3329, 0.0545], ["C", 0.1667, 0.5, 0.0685], ["C", 0.3333, 0.8333, 0.0685], ["C", 0.1667, 1.0, 0.0685], ["C", 0.3333, 0.3333, 0.0685], ["C", 0.5, 0.6667, 0.0685], ["C", 0.5, 0.1667, 0.0685], ["C", 0.6667, 0.5, 0.0685], ["C", 0.8333, 0.8333, 0.0685], ["C", 0.6667, 1.0, 0.0685], ["C", 0.8333, 0.3333, 0.0685], ["C", 0.0, 0.6667, 0.0685], ["C", 0.0, 0.1667, 0.0685], ["Si", 0.1667, 0.5, 0.1098], ["Si", 0.3333, 0.8333, 0.1098], ["Si", 0.1667, 1.0, 0.1098], ["Si", 0.3333, 0.3333, 0.1098], ["Si", 0.5, 0.6667, 0.1098], ["Si", 0.5, 0.1667, 0.1098], ["Si", 0.6667, 0.5, 0.1098], ["Si", 0.8333, 0.8333, 0.1098], ["Si", 0.6667, 1.0, 0.1098], ["Si", 0.8333, 0.3333, 0.1098], ["Si", 0.0, 0.6667, 0.1098], ["Si", 0.0, 0.1667, 0.1098], ["C", 0.1667, 0.6667, 0.1235], ["C", 0.3333, 0.0, 0.1235], ["C", 0.1667, 0.1667, 0.1235], ["C", 0.3333, 0.5, 0.1235], ["C", 0.5, 0.8333, 0.1235], ["C", 0.5, 0.3333, 0.1235], ["C", 0.6667, 0.6667, 0.1235], ["C", 0.8333, 0.0, 0.1235], ["C", 0.6667, 0.1667, 0.1235], ["C", 0.8333, 0.5, 0.1235], ["C", 0.0, 0.8333, 0.1235], ["C", 0.0, 0.3333, 0.1235], ["Si", 0.1667, 0.6667, 0.1647], ["Si", 0.3333, 0.0, 0.1647], ["Si", 0.1667, 0.1667, 0.1647], ["Si", 0.3333, 0.5, 0.1647], ["Si", 0.5, 0.8333, 0.1647], ["Si", 0.5, 0.3333, 0.1647], ["Si", 0.6667, 0.6667, 0.1647], ["Si", 0.8333, 0.0, 0.1647], ["Si", 0.6667, 0.1667, 0.1647], ["Si", 0.8333, 0.5, 0.1647], ["Si", 0.0, 0.8333, 0.1647], ["Si", 0.0, 0.3333, 0.1647], ["C", 1.0, 0.5, 0.1783], ["C", 0.1667, 0.8333, 0.1783], ["C", 0.0, 0.0, 0.1783], ["C", 0.1667, 0.3333, 0.1783], ["C", 0.3333, 0.6667, 0.1783], ["C", 0.3333, 0.1667, 0.1783], ["C", 0.5, 0.5, 0.1783], ["C", 0.6667, 0.8333, 0.1783], ["C", 0.5, 1.0, 0.1783], ["C", 0.6667, 0.3333, 0.1783], ["C", 0.8333, 0.6667, 0.1783], ["C", 0.8333, 0.1667, 0.1783], ["Si", 1.0, 0.5, 0.2196], ["Si", 0.1667, 0.8333, 0.2196], ["Si", 0.0, 0.0, 0.2196], ["Si", 0.1667, 0.3333, 0.2196], ["Si", 0.3333, 0.6667, 0.2196], ["Si", 0.3333, 0.1667, 0.2196], ["Si", 0.5, 0.5, 0.2196], ["Si", 0.6667, 0.8333, 0.2196], ["Si", 0.5, 1.0, 0.2196], ["Si", 0.6667, 0.3333, 0.2196], ["Si", 0.8333, 0.6667, 0.2196], ["Si", 0.8333, 0.1667, 0.2196], ["C", 0.1667, 0.6667, 0.2333], ["C", 0.3333, 0.0, 0.2333], ["C", 0.1667, 0.1667, 0.2333], ["C", 0.3333, 0.5, 0.2333], ["C", 0.5, 0.8333, 0.2333], ["C", 0.5, 0.3333, 0.2333], ["C", 0.6667, 0.6667, 0.2333], ["C", 0.8333, 0.0, 0.2333], ["C", 0.6667, 0.1667, 0.2333], ["C", 0.8333, 0.5, 0.2333], ["C", 0.0, 0.8333, 0.2333], ["C", 0.0, 0.3333, 0.2333], ["H", 0.1667, 0.6667, 0.2566], ["H", 0.3333, 0.0, 0.2566], ["H", 0.1667, 0.1667, 0.2566], ["H", 0.3333, 0.5, 0.2566], ["H", 0.5, 0.8333, 0.2566], ["H", 0.5, 0.3333, 0.2566], ["H", 0.6667, 0.6667, 0.2566], ["H", 0.8333, 0.0, 0.2566], ["H", 0.6667, 0.1667, 0.2566], ["H", 0.8333, 0.5, 0.2566], ["H", 0.0, 0.8333, 0.2566], ["H", 0.0, 0.3333, 0.2566], ["Si", 0.5146, 0.6725, 0.6486], ["O", 0.0146, 0.0306, 0.801], ["Mg", 0.4218, 0.1346, 0.6947], ["O", 0.5089, 0.1358, 0.9124], ["N", 0.4829, 0.7637, 0.8356], ["O", 0.6617, 0.3509, 0.6328], ["O", 0.8005, 0.6695, 0.7783], ["O", 0.5302, 0.5353, 0.7568], ["O", 0.6471, 0.8114, 0.6319], ["Mg", 0.027, 0.6674, 0.9415], ["O", 0.0255, 0.9929, 0.6329], ["O", 0.7205, 0.768, 0.7309], ["O", 0.0741, 0.3645, 0.7398], ["Mg", 0.5203, 0.4856, 0.8599], ["O", 0.0814, 0.137, 0.7215], ["O", 0.7375, 0.6293, 0.8694], ["Mg", 0.0087, 0.7317, 0.7718], ["Si", 0.6812, 0.6946, 0.7629], ["Mg", 0.6334, 0.9758, 0.7647], ["O", 0.3149, 0.1573, 0.9654], ["O", 0.2712, 0.3235, 0.7612], ["Mg", 0.8448, 0.6642, 0.8259], ["O", 0.3349, 0.8557, 0.7989], ["O", 0.5451, 0.1825, 0.8201], ["O", 0.904, 0.0968, 0.8713], ["O", 0.3639, 0.6768, 0.6353], ["Si", 0.9945, 0.4476, 0.8306], ["O", 0.5319, 0.5069, 0.9653], ["O", 0.4448, 0.3414, 0.9215], ["Mg", 0.9974, 0.3223, 0.9418], ["O", 0.8509, 0.6998, 0.965], ["O", 0.0942, 0.2772, 0.9058], ["O", 0.6208, 0.7826, 0.7817], ["O", 0.9758, 0.5157, 0.7143], ["Mg", 0.3359, 0.8318, 0.6569], ["O", 0.1457, 0.3234, 0.6339], ["O", 0.461, 0.312, 0.6733], ["Si", 0.4095, 0.203, 0.8127], ["O", 0.8382, 0.3917, 0.758], ["O", 0.1603, 0.3243, 0.9641], ["Mg", 0.663, 0.0701, 0.6646], ["O", 0.3576, 0.1432, 0.7791], ["Si", 0.6378, 0.835, 0.8172], ["O", 0.9501, 0.3167, 0.8069], ["Si", 0.3989, 0.4417, 0.7812], ["Si", 0.0895, 0.9735, 0.8224], ["O", 0.5021, 0.0115, 0.9634], ["O", 0.496, 0.9904, 0.6328], ["O", 0.4646, 0.9589, 0.688], ["N", 0.0675, 0.8062, 0.8135], ["Si", 0.8337, 0.8338, 0.9495], ["Si", 0.4592, 0.1462, 0.7533], ["Mg", 0.8982, 0.1468, 0.7163], ["Mg", 0.8327, 0.8905, 0.868], ["Mg", 0.2224, 0.2266, 0.9343], ["O", 0.8135, 0.806, 0.9148], ["Si", 0.9473, 0.2501, 0.8863], ["O", 0.2356, 0.747, 0.7015], ["O", 0.8289, 0.0885, 0.7544], ["O", 0.9756, 0.9799, 0.9632], ["Mg", 0.9109, 0.1268, 0.7929], ["O", 0.0366, 0.7869, 0.7295], ["N", 0.5443, 0.6776, 0.6838], ["Mg", 0.734, 0.3715, 0.7211], ["O", 0.8276, 0.6688, 0.6337], ["O", 0.738, 0.9788, 0.6939], ["O", 0.0086, 0.7046, 0.6748], ["Mg", 0.1302, 0.1478, 0.8746], ["O", 0.4712, 0.2919, 0.8673], ["N", 0.8345, 0.1734, 0.6346], ["O", 0.1795, 0.8334, 0.9636], ["O", 0.1862, 0.8638, 0.6327], ["Mg", 0.2904, 0.3274, 0.6641], ["Mg", 0.1514, 0.8861, 0.8814], ["Mg", 0.0413, 0.9503, 0.7095], ["O", 0.8496, 0.8161, 0.6831], ["O", 0.0085, 0.4689, 0.6347], ["Si", 0.8428, 0.6689, 0.6692], ["O", 0.3374, 0.4778, 0.8531], ["Si", 0.7013, 0.8141, 0.6976], ["O", 0.8675, 0.4882, 0.8239], ["O", 0.7192, 0.5226, 0.9219], ["O", 0.0333, 0.9479, 0.857], ["Si", 0.2089, 0.7822, 0.8244], ["O", 0.843, 0.2554, 0.9112], ["N", 0.7209, 0.5172, 0.6861], ["O", 0.6553, 0.2406, 0.6841], ["O", 0.0101, 0.5007, 0.9633], ["O", 0.2981, 0.3894, 0.705], ["N", 0.1711, 0.6012, 0.8286], ["Si", 0.8276, 0.6534, 0.8994], ["Si", 0.5844, 0.4247, 0.9423], ["Si", 0.3823, 0.8787, 0.7179], ["O", 0.1133, 0.6153, 0.763], ["Si", 0.1724, 0.0028, 0.6457], ["O", 0.6854, 0.0054, 0.8107], ["Mg", 0.671, 0.1618, 0.9364], ["O", 0.4844, 0.5175, 0.6331], ["O", 0.5959, 0.1371, 0.7634], ["Mg", 0.487, 0.9723, 0.83], ["Si", 0.1839, 0.3035, 0.7309], ["O", 0.4585, 0.3792, 0.8072], ["O", 0.348, 0.5482, 0.7957], ["O", 0.6915, 0.8296, 0.9643], ["O", 0.2562, 0.1152, 0.83], ["Mg", 0.5112, 0.476, 0.7095], ["Mg", 0.3364, 0.0158, 0.9408], ["Si", 0.419, 0.2038, 0.8969], ["Si", 0.0037, 0.4642, 0.7475], ["O", 0.513, 0.2817, 0.7301], ["Mg", 0.3168, 0.6999, 0.7749], ["O", 0.6436, 0.3337, 0.9629], ["O", 0.7586, 0.8032, 0.83], ["Si", 0.062, 0.6863, 0.7069], ["O", 0.4477, 0.8225, 0.7421], ["O", 0.9865, 0.3777, 0.8629], ["O", 0.3054, 0.1508, 0.631], ["O", 0.8268, 0.1761, 0.965], ["N", 0.2409, 0.085, 0.9039], ["O", 0.2885, 0.88, 0.8532], ["Mg", 0.7455, 0.2902, 0.7968], ["O", 0.202, 0.0225, 0.6797], ["Si", 0.3345, 0.5979, 0.8329], ["Si", 0.984, 0.3108, 0.6492], ["Si", 0.6304, 0.3615, 0.6669], ["O", 0.9929, 0.2927, 0.6829], ["O", 0.3506, 0.0051, 0.7313], ["N", 0.9992, 0.7048, 0.9015]]}, "definitions": "The barrier for holes is the channel's valence edge less the insulator's, and that for electrons is the insulator's conduction edge less the channel's. By our own rule, the glass's valence edge passes over one filled level for every 20 anions, which in oxides usually puts it 0.2 to 0.7 eV under the highest, and with nitrogen can put it further. Its conduction edge passes over up to as many empty levels that are spread over fewer than ten atoms.", "run_times": ["r²SCAN and HSE06 on the channel's crystal (8 atoms): 8 s on 16 vCPUs (Intel Xeon).", "melt, quench and vibrations of the glass with PET-MAD, 6 runs (126 atoms): 2,773 to 2,915 s each on 4 vCPUs (AMD EPYC).", "r²SCAN relaxation of the glass in the DFT code, 6 runs (126 atoms): 111 to 414 s each on 16 vCPUs (AMD EPYC).", "levels of the glass in the DFT code, once with HSE06 and twice with dielectric-dependent PBE0, 6 runs (126 atoms): 285 to 457 s each on 16 vCPUs (AMD EPYC).", "melt and quench of the insulator on the channel with PET-MAD, 10 runs (296 atoms): 785 to 2,644 s each on 16 vCPUs (AMD EPYC, Intel Xeon).", "r²SCAN relaxation of the stack in the DFT code, 10 runs (392 atoms): 193 to 670 s each on 16 vCPUs (AMD EPYC, Intel Xeon)."]}